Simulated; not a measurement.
{"formula": "C12H8Cl2N4Ni", "space_group": "Fdd2", "property": "band gap", "method": {"name": "HSE06, without phonons or spin–orbit coupling", "program": "dft", "known_error": "In our tests on 44 magnetic insulators of 3d metals, HSE06 missed the measured gap, mostly an edge of absorption, by 0.7 eV on average, and was usually too wide."}, "notes": ["The least direct gap is taken within one spin.", "HSE06's band edges were sought on its k-mesh, at points where the ground state's bands lie at or near their edges, and where its own levels pointed to a narrower gap. So a place that symmetry doesn't fix is usually taken from those bands, and is only rough.", "Excitations within a partly filled d shell can absorb light far below this gap.", "Coordinates of k are in the reciprocal axes of the conventional cell.", "The remaining notes are on the crystal's structure and ground state.", "r²SCAN+rVV10 can choose the wrong magnetic order, or give one to a crystal that really has none."], "caution": "The crystal's structure or ground state is in some doubt; see the notes after the results.", "structure": {"cell": {"a": 25.865, "b": 26.731, "c": 3.54}, "sites": [["Ni", "8a", 0, 0, 0], ["C", "16b", 0.002, 0.1101, 0.0322], ["C", "16b", 0.0152, 0.3414, 0.6066], ["C", "16b", 0.0223, 0.1972, 0.1362], ["C", "16b", 0.0681, 0.3328, 0.6612], ["C", "16b", 0.0809, 0.4207, 0.5605], ["C", "16b", 0.1009, 0.3735, 0.6336], ["N", "16b", 0.0301, 0.4287, 0.515], ["N", "16b", 0.0543, 0.2272, 0.1647], ["H", "16b", 0.0426, 0.102, 0.9889], ["H", "16b", 0.0824, 0.2957, 0.7232], ["H", "16b", 0.1056, 0.4533, 0.5399], ["H", "16b", 0.1079, 0.1186, 0.4235], ["Cl", "16b", 0.0594, 0.0234, 0.5084]], "relaxed_in": "r²SCAN+rVV10", "starting_structure": "a measured one from the Crystallography Open Database"}, "values": {"band_gap_eV": 3.41, "gap_type": "indirect", "valence_top_at": "Γ", "conduction_bottom_at": "near k = (0.07, 0, 0.5)", "least_direct_gap_eV": 3.7, "least_direct_gap_at": "near k = (0.07, 0, 0.5)"}, "ground_state": {"method": "r²SCAN+rVV10", "program": "dft", "energy_above_hull_meV_per_atom": 274, "band_gap_eV": 2.17, "magnetic_order": "ferromagnetic", "kind_of_order_is_decided_in_this_method": false}, "notes_on_the_results": {"notes": ["Both edges belong to the majority spin.", "The remaining notes are on the crystal's structure and ground state.", "The crystal's relaxation began in space group Cc with 54 atoms in the primitive cell, and ended within 0.03 Å of the higher symmetry of space group Fdd2.", "The magnetic order is undecided, since the lowest states are too close to rank with confidence."]}, "run_times": {"this_property": ["HSE06 single point with band energies (54 atoms, 15 k-points, bands at 8 k-points, spin-polarised): 1.9 min on 32 vCPUs (AMD EPYC)."]}}